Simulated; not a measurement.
{"formula": "CaBi", "space_group": "P6_3/mmc", "property": "Bader charges", "method": {"name": "r²SCAN+rVV10, with Bader's analysis of the density", "program": "our DFT code", "known_error": "In our tests on over 100 crystals, our DFT code's and VASP's mean charges of an element differed by 0.01 e in the median, and by about 0.3 e at most, in perchlorates, where our DFT code's match a calculation with all the electrons."}, "notes": ["A Bader charge is not an oxidation state: in a salt it's usually smaller, and in an alloy it also counts how the atoms share the space.", "Our own script averages the atoms' charges, and gives any maximum of the density on a bond between two like atoms of a non-metal or metalloid to those atoms.", "Electrons between the atoms, as in an electride, count as an atom's unless the density has a maximum there.", "The values leave out spin–orbit coupling."], "values": {"mean_charges_e": {"Ca": 1.4, "Bi": -1.4}, "mean_basin_volumes_Å3": {"Ca": 16.2, "Bi": 52.2}}, "structure": {"cell": {"a": 4.895, "c": 6.596}, "sites": [["Ca", "2c", "1/3", "2/3", 0.25], ["Bi", "2a", 0, 0, 0]], "relaxed_in": "r²SCAN+rVV10", "starting_structure": "a calculated one, made by putting other elements into a structure from the Materials Project or the Crystallography Open Database and relaxing it with the learned potential PET-OMat"}, "ground_state": {"method": "r²SCAN+rVV10", "program": "our DFT code", "energy_above_hull_meV_per_atom": 1, "magnetic_order": "none"}, "notes_on_the_results": {"notes": ["The remaining notes are on the crystal's structure and ground state.", "Spin–orbit coupling takes the ground state's density of states at the Fermi level from 0.25 to 0.33 per eV per atom."]}, "run_times": {"this_property": ["Our DFT code, r²SCAN+rVV10 single point with Bader charges (4 atoms, 1,960 k-points): 16 s on 4 vCPUs (AMD EPYC)."]}}